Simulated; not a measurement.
{"formula": "GaN", "space_group": "F-43m", "property": "the optical frequencies, with the atoms that move in each", "method": {"name": "lattice dynamics at Γ, starting from the crystal as relaxed in B3LYP", "program": "our DFT code", "run_in": "B3LYP", "as_run": ["Our DFT code calculated the vibrations at Γ by perturbation theory in B3LYP, for the relaxed crystal."], "in_general": "The harmonic frequencies at the zone centre of the primitive cell are calculated in the ground state's own method and magnetic order, for a metal or an insulator. They leave out the longitudinal shift, anharmonicity and the rest of the zone, so they can't show that a crystal is stable. Against 15 or more crystals' measurements, r²SCAN's and HSE06's highest frequency was typically 2 or 3% off, more if soft. Our DFT code gives the force constants, or VASP the forces on displaced atoms, from which our own scripts take them. The scripts impose the crystal's symmetry and the acoustic sum rule, and find the modes."}, "notes": ["Our DFT code calculated the vibrations at Γ by perturbation theory in B3LYP, for the relaxed crystal."], "structure": {"cell": {"a": 4.537}, "sites": [["Ga", "4a", 0, 0, 0], ["N", "4c", 0.25, 0.25, 0.25]], "relaxed_in": "B3LYP", "starting_structure": "a calculated one from the Open Quantum Materials Database"}, "values": {"lowest_optical_vibration_at_Γ_in_cm⁻¹": 532, "highest_vibration_at_Γ_without_the_longitudinal_shift_in_cm⁻¹": 532}, "notes_on_the_results": {"notes": ["Optical vibrations at Γ in cm⁻¹: 532 (×3). Its kinetic energy is 83% N and 17% Ga. In a polar crystal these are the transverse frequencies.", "Each element's frequency in cm⁻¹, if one of its atoms moved in every primitive cell, all in step, with the other atoms held, as a root mean square over sites and directions: Ga 218 and N 485. That leaves out the forces between an atom and its own copies, the nearest 3.2 Å away, so an atom that moved alone could be far faster. The root mean square of all the frequencies at Γ, with the three acoustic ones as zero, is 376 cm⁻¹."]}, "run_times": {"this_calculation": ["Our DFT code, B3LYP DFPT Γ-point phonons with their ground state (2 atoms, 9×9×9 k-mesh): 53 s on 16 vCPUs (AMD EPYC)."]}}